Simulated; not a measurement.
{"formula": "Ca2CuSb2", "space_group": "Cmc2_1", "property": "plasma frequency and Fermi velocity", "method": {"name": "r²SCAN+rVV10", "program": "The DFT code and BoltzTraP2 26.3.1", "known_error": "In our tests on 28 metals, its plasma frequencies missed the measured ones by 13% in the median and were mostly too high, most of all in the magnets Fe and FeSn, at 1.7 and 2.6 times the measured."}, "notes": ["BoltzTraP2 interpolated the bands from 914 irreducible k-points. The sums over the Fermi surface are at 300 K, without spin–orbit coupling. The plasma frequency is Drude's, unscreened. All electrons are taken to have one mean free path λ, which isn't calculated. Correlations that make electrons heavier are left out."], "values": {"plasma_frequency_eV": 2.53, "rms_fermi_velocity_1e5_m_per_s": 3.52, "resistivity_times_mean_free_path_1e-16_ohm_m2": 28.8, "lowest_plasma_frequency_eV": 1.94, "highest_plasma_frequency_eV": 3.17, "resistivity_times_mean_free_path_along_best_axis_1e-16_ohm_m2": 19.7, "resistivity_times_mean_free_path_along_worst_axis_1e-16_ohm_m2": 51.2}, "structure": {"cell": {"a": 4.518, "b": 16.514, "c": 7.139}, "sites": [["Ca", "4a", 0, 0.016, 0], ["Ca", "4a", 0, 0.2088, 0.2839], ["Cu", "4a", 0, 0.4129, 0.1554], ["Sb", "4a", 0, 0.1618, 0.7316], ["Sb", "4a", 0, 0.4308, 0.7793]], "relaxed_in": "r²SCAN+rVV10", "starting_structure": "a calculated one from the Open Quantum Materials Database"}, "ground_state": {"method": "r²SCAN+rVV10", "program": "dft", "energy_above_hull_meV_per_atom": 96, "magnetic_order": "none"}, "notes_on_the_results": {"notes": ["The plasma frequency is 3.17 eV along a, 2.33 along c and 1.94 along b, with a root mean square of 2.53. On their own k-mesh, these sums have 0.53 states per eV and atom at the Fermi level.", "The resistivity times λ is 19.7 × 10⁻¹⁶ Ω m² along a, 29.6 along c and 51.2 along b, with a harmonic mean of 28.8."]}, "run_times": {"this_property": ["r²SCAN+rVV10 single point with band energies, 7 runs (10 atoms, 162 k-points): from 25 s (bands at 320 k-points) to 1.8 min (bands at 914 k-points) on 16 vCPUs, summing to 6.0 min.", "BoltzTraP2, band interpolation and Boltzmann transport, 4 runs (10 atoms, 6 bands): from 3 s (70 irreducible k-points) to 8 s (914 irreducible k-points) on 4 vCPUs (Intel Xeon), summing to 19 s.", "Together these used 98 vCPU-minutes."]}}